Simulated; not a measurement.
{"formula": "TbAs", "space_group": "Fm-3m", "property": "optical response and colour of a metal", "method": {"name": "r²SCAN", "program": "our DFT code", "known_error": "In our tests on 21 metals, its reflectance near 633 nm missed the measured one by 4 percentage points in the median, but by 19 to 28 in copper, TiN and AuAl₂, and in an earlier test by 38 in VN."}, "notes": ["The spectrum is that of independent particles, without local fields or spin–orbit coupling. The free electrons' damping isn't calculated, but taken as 0.1 eV. The transitions between bands are smeared by 0.1 eV, and their lifetimes, which would smooth peaks and dips, are left out.", "A reflectance is a flat surface's at normal incidence, and the colour is that of its mirror reflection in daylight. They and ε are means over polarisations. The film is free-standing and has that mean ε, and the sunlight is AM1.5G. The sphere is far smaller than the wavelength, and a value for a range is a mean over photon energy.", "The 4f electrons of Tb are held in the core, so every transition from or to them is missing.", "The lowest plasmon is taken as the first energy at which ε₁ rises through zero with an ε₂ under 2, or under 5 if that zero is sharp. The strongest peak of energy loss can lie far higher. Over 8 eV ε₁ often grazes zero, so the plasmon can be many eV wide, and another zero could have counted. Its energy hasn't been tested against measurement.", "The remaining notes are on the crystal's structure and ground state.", "Tb is calculated as trivalent, with its 4f electrons held in the core, so their moment and levels are left out. Its PAW file is pslibrary's, regenerated with an added f projector that was set by agreement with VASP."], "structure": {"cell": {"a": 5.835}, "sites": [["Tb", "4a", 0, 0, 0], ["As", "4b", 0.5, 0.5, 0.5]], "relaxed_in": "r²SCAN", "starting_structure": "a measured one from the Crystallography Open Database"}, "values": {"unscreened_plasma_energy_of_free_electrons_eV": 2.03, "lowest_plasmon_eV": 11.18, "interband_onset_eV": null, "reflectance_percent": {"450 nm": 35, "550 nm": 35, "633 nm": 36, "650 nm": 37}, "permittivity_at_633_nm": {"ε1": 7.6, "ε2": 10}, "interband_ε2": {"0.5 eV": 1.3, "0.75 eV": 2.2, "1 eV": 9.6, "1.25 eV": 11, "1.5 eV": 13, "2 eV": 10, "3 eV": 9.3, "5 eV": 9.4}, "colour_CIELAB": {"L*": 66, "a*": 2, "b*": 0, "C*": 2}, "sunlight_absorbed_by_an_opaque_piece_percent": 63, "daylight_through_a_10_nm_film_percent": 41, "absorption_of_a_small_sphere_in_water_um2_per_um3": {"400 to 700 nm": 12, "700 to 1350 nm": 4.7}, "mean_interband_ε2_from_800_to_2500_nm": 7.8}, "ground_state": {"method": "r²SCAN", "program": "our DFT code", "energy_above_hull_meV_per_atom": 0, "magnetic_order_without_4f_moments": "none"}, "notes_on_the_results": {"notes": ["The mean ε₁ first rises through zero at 0.50 eV, but with an ε₂ of 4.4 that is too damped to count as a plasmon. With such a loss a zero counts only if its width is under a fifth of its energy, and this one's width is 0.12 eV, which depends on the assumed damping. The lowest zero that is sharp, or has little loss, is the plasmon at 11.18 eV.", "Up to 8 eV, the mean ε₂ of the transitions between bands has local peaks of 13 at 1.5 eV and 10 at 4.4 eV. It is already over 1 at 0.3 eV, the lowest energy that is looked at, so no onset is given. A clear window, in which it stays under 1 just above the plasmon, is looked for only where the plasmon lies under 5 eV.", "The absorption of a small sphere of it in water has no strong, clear peak between 0.5 and 5 eV, but rises to 42 μm² per μm³ by 5 eV. The sphere's plasmon needs ε₁ near −3.5 and a small ε₂."]}, "run_times": {"this_property": ["Our DFT code, r²SCAN single point with independent-particle optics (2 atoms, 11×11×11 k-mesh, 20 empty bands): 16 s on 4 vCPUs (AMD EPYC)."]}}